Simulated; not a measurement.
{"formula": "RbLi2SnF8", "space_group": "P-1", "property": "effective masses", "method": {"name": "r²SCAN without spin–orbit coupling or phonons, as the bare bands' conductivity masses, averaged over each edge's carriers at 300 K", "program": "The DFT code and BoltzTraP2 26.3.1"}, "notes": ["A carrier's mass is the harmonic mean over directions.", "The distance to the next band is the least at one k-point, among the states within 0.1 eV of the edge.", "A density-of-states mass is that of one band with both spins which would hold as many carriers.", "The moments are held in their order, which a real crystal may have lost at 300 K. Another order, even of nearly the same energy, can halve or double a heavy mass.", "Values are capped at 50 mₑ. A heavier mass is only rough, and the interpolation's noise can make it far too light.", "Coordinates of k are in the reciprocal axes of the conventional cell.", "The remaining notes are on the crystal's structure and ground state.", "Where the moments lie on non-metals, the gap in r²SCAN can be far narrower than a hybrid functional's.", "r²SCAN can choose the wrong magnetic order, or give one to a crystal that really has none."], "caution": "Some of these results are doubtful; see the notes after them.", "values": {"electron_mass_mₑ": 24, "electron_masses_by_direction_mₑ": {"at 6° from [1−10]": 11, "at 7° from [110]": 33, "at 4° from the normal to the ab plane": "over 50"}, "electron_density_of_states_mass_mₑ": 8.9, "effective_density_of_conduction_states_at_300_K_per_cm3": 6.7e+20, "conduction_bottom_at": "zone-boundary point k = (0.5, 0, 0)", "distance_to_the_next_conduction_band_of_its_spin_eV": 3.46, "distance_to_the_conduction_bottom_of_the_other_spin_eV": 3.51, "hole_mass_mₑ": 18, "hole_masses_by_direction_mₑ": {"at 5° from [1−10]": 9.9, "at 9° from [110]": 21, "at 7° from the normal to the ab plane": "over 50"}, "hole_density_of_states_mass_mₑ": 10, "effective_density_of_valence_states_at_300_K_per_cm3": 8.5e+20, "valence_top_at": "zone-boundary point k = (0.5, 0, 0)", "distance_to_the_next_valence_band_of_its_spin_eV": 0.16, "distance_to_the_valence_top_of_the_other_spin_eV": 0.4}, "structure": {"cell": {"a": 4.714, "b": 4.699, "c": 7.929, "alpha": 92.42, "beta": 92.71, "gamma": 91.41}, "sites": [["Rb", "1a", 0, 0, 0], ["Li", "2i", 0.4798, 0.5029, 0.316], ["Sn", "1b", 0, 0, 0.5], ["F", "2i", 0.2061, 0.1857, 0.3234], ["F", "2i", 0.2191, 0.2091, 0.6863], ["F", "2i", 0.2859, 0.6968, 0.5028], ["F", "2i", 0.3504, 0.5289, 0.0792]], "relaxed_in": "r²SCAN", "starting_structure": "a calculated one from the Alexandria database"}, "ground_state": {"method": "r²SCAN", "program": "dft", "energy_above_hull_meV_per_atom": 56, "magnetic_order": "ferromagnetic", "kind_of_order_is_decided_in_this_method": false}, "notes_on_the_results": {"notes": ["Electrons, whose edge lies at the zone-boundary point k = (0.5, 0, 0): 11.2 mₑ at 6° from [1−10], 32.8 at 7° from [110] and 210 at 4° from the normal to the ab plane, with a harmonic mean of 24.1. Their density-of-states mass, that of one band with both spins which would hold as many carriers as all their valleys do, is 8.90 mₑ. At the edge's own wavevector, the next band of its spin lies 4.41 eV higher. Among the states within 0.1 eV of the edge, that vertical distance falls to about 3.46 eV. The other spin's edge lies about 3.51 eV higher.", "Holes, whose edge lies at the zone-boundary point k = (0.5, 0, 0): 9.90 mₑ at 5° from [1−10], 20.7 at 9° from [110] and 69 at 7° from the normal to the ab plane, with a harmonic mean of 18.3. Their density-of-states mass, that of one band with both spins which would hold as many carriers as all their valleys do, is 10.5 mₑ. At the edge's own wavevector, the next band of its spin lies 0.22 eV lower. Among the states within 0.1 eV of the edge, that vertical distance falls to about 0.16 eV. The other spin's edge lies about 0.40 eV lower.", "The gap of these bands, 2.41 eV, is well under HSE06's, 4.37, so their edges may be other states than the real ones, or have other shapes.", "The remaining notes are on the crystal's structure and ground state.", "The magnetic order is undecided, since the lowest states are too close to rank with confidence."], "on_the_method": {"known_error": "We have no test on magnets or on bands as narrow as its electrons' and holes', whose masses depend strongly on the functional, and whose real carriers often hop as small polarons."}}, "run_times": {"this_property": ["r²SCAN single point with band energies, 5 runs (12 atoms, 224 k-points, spin-polarised): from 8 s (bands at 116 k-points) to 34 s (bands at 320 k-points) on 16 vCPUs, summing to 1.8 min.", "BoltzTraP2, band interpolation and Boltzmann transport (12 atoms, 5 bands, 255 irreducible k-points): 3 s on 4 vCPUs (AMD EPYC).", "Together these used 29 vCPU-minutes."]}}